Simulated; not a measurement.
{"material": "amorphous Si₇₃Ca₁₅Al₁₂ oxynitride with 69% N", "family": "silicate glasses and oxynitrides", "design": {"base": "Si", "second": "Al", "second_percent": 12, "third": "Ca", "third_percent": 15, "fourth": null, "fourth_percent": 0, "nitrogen": 69}, "nominal_atomic_percent": {"Al": 5.15, "Ca": 6.44, "N": 39.4, "O": 17.7, "Si": 31.32}, "method": "One cell of this glass, which learned potentials quenched from the melt and DFT then relaxed. One cell's values scatter about the glass's. Springs kept the hot anions from pairing. So fast a quench leaves more disorder than a real glass has, and the composition may really crystallise or unmix. VASP then calculated the cells in r²SCAN+rVV10 at one k-point, without spin. A cell counts as relaxed if no force is over 0.15 eV/Å. A learned potential proposes how the ions follow a strain or a field, and directions in which it slides are pinned. That can leave one cell's modulus a fifth too high. The moduli are Voigt's averages, an upper bound. Neighbours are counted within 1.32 times the cation's usual distance to its three nearest anions, and their means are over the cations. The mean bond length averages each kind of bond's median. The formation energy is from the elements' crystals and molecules, whose runs had their own cutoff and k-meshes, with no correction. The electrons' responses are plain r²SCAN's. The spectrum is of independent electrons on a finer mesh, with the empty bands raised by HSE06's shift. Tauc's line is fitted where α is 30,000 to 200,000 per cm, and no gap is given where it ends well below the cells' lowest transitions. The index is at 633 nm, from ε∞ in a finite field, with that spectrum's dispersion.", "check_against_measurements": {"summary": "Against measurements on dense films and bulk glasses of oxides and oxynitrides, this method's mean error, and its root-mean-square error in a change, were: density 1% low and 5% (45 cases); Young's modulus 18% low and 21% (29 cases); index 1% high and 3% (34 cases); dielectric constant κ 3% low and 37% (76 cases); Tauc gap 13% low and 23% (31 cases, and 1 with no value). Over amorphous materials of all sorts, they were 1% high and 2% for 50 bond lengths, and 1% high and 13% for 53 coordination numbers. No formation energy or thermal conductivity was compared.", "properties": {"density": {"bar": "met", "least_change_taken_as_resolved": "12%"}, "Young's modulus": {"bar": "missed, with an error in a change of 21% (23% among films), against a bar of 11% and 64% for predicting no change", "least_change_taken_as_resolved": "26%"}, "refractive index": {"bar": "missed, with an error in a change of 4.1% among films, against a bar of 3.5% and 19% for predicting no change", "least_change_taken_as_resolved": "7%"}, "dielectric constant κ": {"bar": "missed, with an error in a change of 37% (45% among films), against a bar of 15% and 90% for predicting no change", "least_change_taken_as_resolved": "45%"}, "Tauc gap": {"bar": "missed, with an error in a change of 23%, against a bar of 9% and 39% for predicting no change", "least_change_taken_as_resolved": "26%"}, "mean bond length": {"bar": "missed, with an error in a change of 2.7% among films, against a bar of 2% and 22% for predicting no change", "least_change_taken_as_resolved": "4%"}, "mean coordination number": {"bar": "missed, with an error in a change of 13% (15% among films), against a bar of 10% and 69% for predicting no change", "least_change_taken_as_resolved": "17%"}}}, "atoms_in_the_cell": {"Al": 5, "Ca": 6, "N": 39, "O": 17, "Si": 31}, "density_g_per_cm3": 2.882, "youngs_modulus_gpa": 165.271, "mean_coordination": 4.214, "mean_bond_length_angstrom": 1.875, "formation_energy_ev_per_atom": -1.724, "static_dielectric_constant": 8.476, "refractive_index": 1.89, "tauc_gap_ev": 4.905, "bulk_modulus_gpa": 123.262, "shear_modulus_gpa": 64.735, "electronic_dielectric_constant": 3.479, "hse06_gap_between_levels_at_gamma_ev": 4.102, "failures": [], "structure_from_the_learned_potential": {"cubic_cell_side_angstrom": 10.604, "positions_angstrom": {"Al": [[8.114, 1.853, 6.779], [2.123, 10.06, 1.645], [4.531, 6.181, 4.644], [8.553, 6.416, 8.023], [4.162, 5.728, 7.739]], "Ca": [[0.859, 10.282, 4.765], [5.65, 2.43, 8.476], [10.116, 8.018, 9.972], [0.402, 3.913, 4.604], [10.33, 4.832, 1.18], [7.598, 4.776, 3.434]], "N": [[3.261, 5.847, 1.645], [1.996, 8.326, 2.204], [5.722, 8.782, 5.872], [7.397, 8.731, 3.549], [0.026, 1.098, 9.115], [0.992, 7.859, 4.892], [6.896, 2.52, 2.737], [5.152, 7.164, 3.216], [8.986, 0.497, 2.885], [0.686, 5.843, 6.296], [5.345, 7.006, 8.24], [6.959, 2.941, 5.708], [8.398, 2.641, 8.553], [2.532, 5.19, 8.345], [6.856, 0.499, 4.803], [5.925, 6.44, 0.47], [3.5, 2.571, 9.272], [3.719, 7.934, 0.299], [7.822, 10.559, 7.202], [5.887, 9.109, 9.95], [0.423, 10.503, 1.092], [8.516, 9.46, 0.533], [4.513, 1.875, 4.114], [0.709, 3.57, 8.292], [9.972, 8.505, 2.745], [2.549, 0.62, 3.056], [6.121, 0.224, 1.447], [8.22, 4.52, 0.16], [2.89, 5.506, 4.479], [9.287, 2.149, 0.715], [0.764, 5.872, 2.961], [4.196, 2.278, 1.38], [5.122, 0.77, 7.021], [9.232, 7.849, 6.947], [3.839, 9.246, 8.126], [3.661, 6.965, 6.287], [7.854, 7.006, 9.588], [8.307, 6.406, 1.963], [2.11, 3.448, 2.997]], "O": [[10.161, 5.944, 8.673], [2.222, 0.697, 7.695], [1.59, 2.107, 0.438], [5.992, 5.318, 5.04], [7.793, 5.234, 6.991], [0.03, 10.126, 7.01], [4.736, 9.71, 3.57], [9.081, 6.669, 4.513], [6.573, 2.428, 10.579], [9.238, 9.815, 5.098], [5.23, 4.359, 7.35], [9.389, 3.329, 3.191], [3.287, 0.014, 0.063], [9.861, 2.163, 6.513], [1.194, 9.189, 9.187], [1.015, 6.608, 0.205], [3.114, 10.35, 5.555]], "Si": [[3.824, 0.274, 4.146], [8.596, 7.553, 3.112], [0.937, 10.477, 8.346], [0.13, 1.297, 0.207], [6.927, 9.846, 0.47], [3.254, 2.263, 2.863], [10.175, 7.119, 5.698], [7.621, 6.028, 0.462], [6.23, 2.036, 4.355], [3.617, 0.05, 7.145], [2.327, 5.126, 2.911], [6.321, 10.391, 6.339], [6.2, 7.414, 9.633], [2.115, 6.604, 5.505], [3.175, 1.771, 0.105], [8.067, 10.235, 4.018], [4.688, 8.108, 7.124], [9.107, 9.542, 6.73], [5.761, 8.552, 4.023], [2.311, 7.161, 0.947], [0.787, 7.576, 3.113], [10.069, 2.4, 8.148], [8.669, 2.114, 2.389], [8.133, 2.98, 10.232], [6.529, 4.492, 6.338], [0.811, 5.294, 7.928], [2.347, 3.564, 8.716], [4.663, 6.856, 1.529], [9.598, 9.888, 1.744], [4.128, 9.241, 9.888], [5.896, 1.833, 1.407]]}}, "structure_relaxed_by_dft": {"cubic_cell_side_angstrom": 10.595, "positions_angstrom": {"Al": [[8.117, 1.844, 6.751], [2.124, 10.047, 1.64], [4.518, 6.163, 4.648], [8.54, 6.412, 8.023], [4.156, 5.717, 7.744]], "Ca": [[0.825, 10.305, 4.754], [5.667, 2.436, 8.454], [10.114, 8.023, 9.954], [0.427, 3.856, 4.625], [10.346, 4.808, 1.16], [7.634, 4.763, 3.452]], "N": [[3.258, 5.844, 1.65], [1.981, 8.314, 2.193], [5.706, 8.776, 5.868], [7.378, 8.724, 3.541], [0.016, 1.083, 9.101], [0.989, 7.856, 4.892], [6.898, 2.52, 2.741], [5.117, 7.168, 3.228], [8.981, 0.494, 2.879], [0.689, 5.844, 6.306], [5.343, 6.993, 8.237], [6.958, 2.94, 5.709], [8.398, 2.642, 8.541], [2.529, 5.191, 8.376], [6.853, 0.505, 4.804], [5.928, 6.452, 0.491], [3.526, 2.568, 9.255], [3.711, 7.929, 0.3], [7.817, 10.553, 7.205], [5.874, 9.104, 9.935], [0.429, 10.489, 1.079], [8.51, 9.451, 0.518], [4.503, 1.883, 4.113], [0.71, 3.563, 8.306], [9.954, 8.501, 2.74], [2.542, 0.626, 3.049], [6.136, 0.236, 1.438], [8.215, 4.51, 0.196], [2.871, 5.488, 4.476], [9.287, 2.15, 0.711], [0.755, 5.871, 2.945], [4.199, 2.288, 1.381], [5.112, 0.774, 7.003], [9.224, 7.846, 6.959], [3.842, 9.246, 8.114], [3.652, 6.946, 6.293], [7.847, 7.0, 9.594], [8.314, 6.381, 1.981], [2.09, 3.442, 2.969]], "O": [[10.142, 5.928, 8.676], [2.219, 0.71, 7.679], [1.595, 2.12, 0.412], [5.987, 5.304, 5.018], [7.785, 5.233, 6.987], [0.034, 10.128, 6.982], [4.743, 9.722, 3.566], [9.071, 6.674, 4.516], [6.568, 2.434, 10.564], [9.219, 9.79, 5.096], [5.214, 4.35, 7.331], [9.403, 3.306, 3.212], [3.288, 0.021, 0.059], [9.873, 2.167, 6.491], [1.213, 9.17, 9.148], [1.013, 6.589, 0.183], [3.094, 10.341, 5.546]], "Si": [[3.814, 0.281, 4.143], [8.579, 7.551, 3.112], [0.938, 10.471, 8.321], [0.134, 1.293, 0.199], [6.922, 9.842, 0.453], [3.25, 2.266, 2.856], [10.163, 7.121, 5.705], [7.618, 6.025, 0.478], [6.223, 2.038, 4.356], [3.609, 0.052, 7.133], [2.31, 5.121, 2.906], [6.316, 10.382, 6.341], [6.192, 7.409, 9.632], [2.109, 6.597, 5.505], [3.189, 1.777, 0.096], [8.055, 10.226, 4.009], [4.683, 8.095, 7.121], [9.096, 9.535, 6.731], [5.748, 8.547, 4.026], [2.306, 7.147, 0.939], [0.78, 7.573, 3.118], [10.064, 2.394, 8.14], [8.667, 2.112, 2.385], [8.131, 2.984, 10.221], [6.522, 4.49, 6.326], [0.814, 5.288, 7.94], [2.346, 3.564, 8.761], [4.656, 6.857, 1.539], [9.594, 9.876, 1.73], [4.113, 9.227, 9.87], [5.897, 1.845, 1.406]]}}, "run_times": ["melt and quench on the learned potential PET-MAD-S 1.6 (with VASP's single points, to correct its pressure), 6 runs (98 to 100 atoms): 5,973 to 8,558 s each on 4 vCPUs (AMD EPYC).", "r²SCAN+rVV10 relaxation in VASP, 6 runs (98 to 100 atoms): 262 to 1,147 s each on 16 vCPUs (AMD EPYC, Intel Xeon).", "r²SCAN response to a field in VASP, 4 runs (98 to 100 atoms): 776 to 1,429 s each on 16 vCPUs (AMD EPYC, Intel Xeon).", "r²SCAN+rVV10 force constants in VASP, 4 runs (98 to 100 atoms): 511 to 757 s each on 16 vCPUs (AMD EPYC).", "r²SCAN+rVV10 elastic constants in VASP, 6 runs (98 to 100 atoms): 578 to 1,106 s each on 16 vCPUs (AMD EPYC, Intel Xeon).", "HSE06 levels in VASP, 4 runs (98 to 100 atoms): 126 to 165 s each on 16 vCPUs (AMD EPYC, Intel Xeon).", "r²SCAN optical spectrum in VASP, 4 runs (98 to 100 atoms): 466 to 779 s each on 16 vCPUs (AMD EPYC, Intel Xeon)."]}